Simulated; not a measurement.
{"formula": "NaCa2HgF8", "space_group": "Pmmm", "property": "refractive index and optical absorption", "method": {"name": "r²SCAN by independent particles, moved to HSE06's gap, without excitons, local fields, phonons or spin–orbit coupling", "program": "dft", "known_error": "We have no test on magnets, and in our tests on 54 other crystals with direct gaps over 1.2 eV, it missed the refractive index measured below the gap by 3% on average."}, "notes": ["The onsets share the error of HSE06's gap. We have no test on such magnets, and in our tests on 44 magnetic insulators of 3d metals HSE06 missed the measured gap by 0.7 eV on average.", "The remaining notes are on the crystal's structure and ground state.", "r²SCAN can choose the wrong magnetic order, or give one to a crystal that really has none."], "caution": "Some of these results are doubtful; see the notes after them.", "structure": {"cell": {"a": 4.066, "b": 5.441, "c": 7.346}, "sites": [["Na", "1a", 0, 0, 0], ["Ca", "2t", 0.5, 0.5, 0.2464], ["Hg", "1c", 0, 0, 0.5], ["F", "2o", 0.5, 0.2545, 0], ["F", "2p", 0.5, 0.2517, 0.5], ["F", "4u", 0, 0.2516, 0.2714]], "relaxed_in": "r²SCAN", "starting_structure": "a calculated one from the Alexandria database"}, "values": {"refractive_index_at_long_wavelengths": 1.86, "electronic_permittivity": 3.52, "refractive_index_at_589_nm": 1.65, "refractive_index_at_589_nm_by_polarisation": {"along a": 1.48, "along b": 2.5, "along c": 0.96}, "birefringence_at_long_wavelengths": 0.515, "birefringence_at_589_nm": 1.543, "abbe_number": null, "onset_of_direct_absorption_at_1_per_μm_eV": 1.31, "onset_above_band_gap_eV": 0.05, "onset_of_direct_absorption_at_10_per_μm_eV": 1.74, "direct_absorption_at_589_nm_per_μm": 9.8, "efficiency_of_an_ideal_solar_cell_0.5_μm_thick_by_direct_absorption_percent": 26.7}, "ground_state": {"method": "r²SCAN", "program": "dft", "energy_above_hull_meV_per_atom": 68, "magnetic_order": "antiferromagnetic"}, "notes_on_the_results": {"notes": ["Every transition is moved up by 1.03 eV, which makes the least direct gap 1.27 eV, as in HSE06. That is also its band gap, to within 0.02 eV.", "The transition across r²SCAN's least direct gap is forbidden or nearly so: its Kane energy 2|p|²/m is under 0.01 eV. No transition at that point up to 3.0 eV higher has a mean Kane energy of 1 eV.", "Some polarisation reaches 1 per μm at 1.29 eV, and at 1.69 eV all of them do, a spread of 0.40 eV. By axis, it is first reached at 1.31 eV along a, 1.54 eV along b and 1.29 eV along c. In between, the strongest absorption falls back to 0.62 per μm, at 1.46 eV.", "Up to 8 eV, the mean ε₂, smoothed by 0.1 eV, has peaks of 5.2 at 1.8 eV, 1.4 at 3.0 eV, 3.3 at 4.2 eV and 0.83 at 7.7 eV.", "Light of 589 nm lies above the direct gap, so the index there is the real part of a complex one, which we haven't tested and which can change fast with the wavelength. The mean index doesn't rise from 656 nm to 486, where it is 2.03 and 1.22, so it has no Abbe number.", "The mean indices, the absorption, its onsets and the efficiency are from n and k averaged over the three principal polarisations, whose permittivities are the eigenvalues of the complex tensor. The electronic permittivity is the mean of those eigenvalues in the static limit, and so needn't be the mean index squared. At 589 nm the three polarisations have indices of 0.96, 1.48 and 2.50, and coefficients 4πk/λ of 17, 2.6 and 9.5 per μm. Where the polarisations differ much, a real film or powder can be far from their mean, depending on its grains' size and orientation.", "Sunlight (AM1.5G) offers 37.2 mA/cm² above the band gap of 1.26 eV, of which a film 500 nm thick on a mirror, with no reflection at its front, absorbs 30.3. With only the radiative loss of a perfect absorber with that gap, a film's efficiency would be 26.7%. That is as uncertain as the absorption near the edge.", "At photon energies where a polarisation has a negative ε₁ and an ε₂ under 0.05, it reflects light and hardly absorbs it, so its k counts as zero in the absorption, the onsets and the efficiency.", "The shift exceeds the gap that it corrects, so the strength of the absorption near the edge is uncertain. Where that absorption is strong, the index is uncertain too, even at long wavelengths. In a magnet one shift for all transitions is crude, and those within an ion's own shell, which colour many such crystals, are missing. If p, d or f levels of Hg form a band edge, spin–orbit coupling mixes them, which can brighten a weak or forbidden transition, though not one that parity forbids, and can shrink the spread between polarisations.", "The remaining notes are on the crystal's structure and ground state.", "In r²SCAN, a gap as narrow as this crystal's is often half the real one, or less."]}, "run_times": {"this_property": ["HSE06 single point with band energies (24 atoms, 3×3×3 k-mesh, bands at 6 k-points, spin-polarised): 54 s on 16 vCPUs (Intel Xeon).", "r²SCAN single point with independent-particle optics (24 atoms, 288 k-points, 144-point k-mesh for the optics, 196 bands, k·p interpolation between the k-points, spin-polarised): 2.3 min on 16 vCPUs (Intel Xeon).", "r²SCAN single point with independent-particle optics (24 atoms, 288 k-points, 1 k-point for the optics, 48 empty bands, spin-polarised): 46 s on 16 vCPUs (Intel Xeon).", "Together these used 63 vCPU-minutes."]}}